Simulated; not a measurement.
{"formula": "LiScO2", "space_group": "I4_1/amd", "property": "point defect", "of": {"defect": "interstitial Li"}, "method": {"name": "r²SCAN supercell at one k-point, searched from several starting structures in PBEsol, corrected for its size, and set against HSE06's band edges", "program": "VASP 6.6.1, with our DFT code for the band edges and the permittivity, and pydefect 0.10.1 for the correction"}, "notes": ["Charges from +1 to −1 were calculated, in a supercell of 96 atoms whose images lie 10.0 Å apart. There, at one mean-value k-point, away from Γ, VASP relaxed seven defect structures with PBEsol, and then, with r²SCAN, the best at each charge that the defect held. A relaxation stops, often at its first step in the second functional, once it is predicted to gain under 4 meV more in the first or 8 meV in the second, and that gain is counted. One that runs out of steps may have up to 50 meV left. The size correction (after Kumagai and Oba) uses a static permittivity of 17 to 35 by axis.", "Only its likeliest places were calculated, so a lower one may have been missed. Only the nearest neighbours are listed, so longer bonds may be left out. HSE06 often makes so wide a gap too narrow, by a few tenths of an eV or, in the widest, by over 2 eV, so levels may lie further from one edge or both than is given, and one just inside the true gap may be missed. The edges' error also passes into the formation energies of charged states, and of those with a shallow or localised carrier.", "The remaining notes are on the crystal's structure and ground state.", "The gap in r²SCAN is typically 20 to 30% too narrow, by our tests."], "caution": "Some of these results are doubtful; see the notes after them.", "values": {"host_band_gap_eV": 5.75, "stable_charges": [1, 0], "further_charges_may_be_stable": true, "transition_levels": [{"charges": "+1/0", "above_valence_band_eV": 5.27, "below_conduction_band_eV": 0.49, "kind": "electron localised at the defect"}], "formation_energy_with_fermi_level_at_valence_band_top_eV": {"+1": -3.41, "0": 1.86}, "formation_energy_with_fermi_level_in_mid_gap_eV": -0.53, "growth_for_these_energies": {"favours_the_defect": "most", "chemical_potentials_from_elements_at_0_K_eV": {"Li": 0.0}, "in_equilibrium_with": ["elemental Li"]}, "opposite_growth": {"chemical_potentials_from_elements_at_0_K_eV": {"Li": -2.8}, "in_equilibrium_with": ["O₂ gas at 1000 K and 1 bar", "solid Sc₂O₃ from the Materials Project"], "adds_to_formation_energy_eV": 2.8}, "unpaired_electrons": {"+1": 0, "0": 1}, "capture_of_a_carrier": {"charge_before": 0, "captures": "hole", "zero_phonon_line_eV": 5.27, "relaxation_energy_eV": 0.98, "mean_phonon_energy_meV": 68, "huang_rhys_factor": 14.4, "classical_barrier_to_nonradiative_capture_eV": 4.71, "emission_peak_if_radiative_eV": 4.29, "emission_width_at_300_K_eV": 0.65}}, "structure": {"origin_choice": 2, "cell": {"a": 4.18, "c": 9.277}, "sites": [["Li", "4a", 0, 0.75, 0.125], ["Sc", "4b", 0, 0.25, 0.375], ["O", "8e", 0, 0.25, 0.1461]], "relaxed_in": "r²SCAN", "starting_structure": "a calculated one from the Materials Project"}, "ground_state": {"method": "r²SCAN", "program": "our DFT code", "energy_above_hull_meV_per_atom": 0, "magnetic_order": "none"}, "notes_on_the_results": {"notes": ["Aligned by the mean electrostatic potential, HSE06's valence-band top lies 0.72 eV below r²SCAN's, and its conduction-band bottom 0.49 eV above r²SCAN's, whose gap is 4.55 eV with the supercell's settings. Unless it is said below, a deep level stays put while those edges move, so its depth changes by that edge's shift.", "At the level (+1/0) the electron is localised on a pair of Sc that were 3.06 Å apart. Its energy is taken from the orbital that it fills, in the distorted cell with that orbital empty, since r²SCAN would spread it out, and moves with the conduction-band bottom from r²SCAN to HSE06. It isn't known whether the defect can turn negative, since no starting structure put a second electron into the first one's distortion.", "At a charge of +1, it has 4 O at 1.80 to 2.11 Å and 1 Li at 1.95 Å, and one Li atom has moved 0.8 Å away from it. At a charge of 0 the defect has the localised electron. It is shared by two Sc, which close from 3.06 to 2.90 Å and hold 40% and 31% of its orbital.", "At a charge of 0 the defect can capture a hole from the valence-band top, which frees 5.27 eV. The atoms then move, by 1.7 amu^½ Å in mass-weighted distance, and give 0.98 eV to phonons, so the emission peaks at 4.29 eV. Of that relaxation, 0.36 eV is the correction for the cell's size, mostly for the ions' polarisation beyond it. The motion and its forces are only those within the cell. By the forces that set off that motion, the phonons' mean energy is 68 meV, and so the Huang–Rhys factor is 14. That makes the band 0.61 eV wide at half its height in the cold, and 0.65 eV at 300 K. The two states' parabolas cross 4.7 eV up, which is the classical barrier to capture without light. Any error in HSE06's gap passes into these energies. Stiff modes rule the phonons' mean energy, so the Huang–Rhys factor is a lower bound. The hole is taken from its band's edge, though by this method it first traps itself in this crystal, by 0.43 eV, which would lower the zero-phonon line by as much. In our tests in GaN, this method's emission peaks were 0.15 to 0.9 eV too low.", "By this method an electron also traps itself in the perfect crystal, by 0.19 eV, so no more than the rest of its depth binds it to the defect.", "O₂ is taken as no richer than at 1000 K and 1 bar, and all else is at 0 K. With the Fermi level less than 3.41 eV above the valence-band top its energy is below zero, so it would form until it had pushed the Fermi level back.", "The remaining notes are on the crystal's structure and ground state.", "Learned potentials relaxed some other structures of this formula and put them higher, and DFT didn't calculate them, so one may still be lower."], "on_the_method": {"known_error": "This sort of defect wasn't checked systematically, but donors' levels deeper than 0.1 eV were 0.4 eV from measured ones on average, and anion vacancies' 0.6 eV; formation energies were 0.5 eV off for Schottky and Frenkel pairs, nearly all in halides, and a like calculation of neutral oxygen vacancies was 0.8 eV off."}}, "run_times": {"this_property": ["Our DFT code, r²SCAN single point (8 atoms, 128 k-points): 4 s on 4 vCPUs (Intel Xeon 6975P-C).", "Our DFT code, HSE06 single point with band energies (8 atoms, 75 k-points, bands at 2 k-points): 14 s on 16 vCPUs (Intel Xeon).", "Our DFT code, r²SCAN single point with band energies (8 atoms, 245 k-points, bands at 4 k-points): 10 s on 4 vCPUs (Intel Xeon).", "Our DFT code, r²SCAN DFPT Γ-point phonons, permittivity and Born charges with their ground state (8 atoms, 128 k-points, further k-points of its own for the field's response): 22 s on 4 vCPUs (AMD EPYC).", "pydefect, finite-size charge corrections, 13 runs: 2 to 5 s each on 4 vCPUs, summing to 41 s.", "Its runs, timed or not, include those on the perfect crystal, and any on an element, but not those behind its hull of competing phases."]}}